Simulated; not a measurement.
{"formula": "KCuIF", "space_group": "P3m1", "property": "spin–orbit splittings at the band edges", "method": {"name": "r²SCAN with spin–orbit coupling", "program": "dft", "known_error": "In our tests on 11 semiconductors with no atom heavier than tellurium, r²SCAN's split-off energies were typically 5% under the measured ones (in Carrier and Wei, arXiv:cond-mat/0403409), while its gaps are usually too narrow, and its spin splittings have had only one test against measurement (Sakano et al., arXiv:1205.3005)."}, "notes": ["The bands, and so the gap, were made self-consistent with spin–orbit coupling, with no atom moved.", "The remaining notes are on the crystal's structure and ground state.", "r²SCAN binds monovalent Cu in halides too weakly against divalent Cu and the metal, by 0.3 to 0.5 eV for each Cu atom in our tests against measurement. So it makes the real CuCl, CuBr and CuI unstable, and halides with less Cu too stable.", "r²SCAN+rVV10 puts Cu's and Ag's filled d levels too high, so such a compound's gap is typically 1 to 2 eV too narrow, and can close."], "structure": {"cell": {"a": 4.296, "c": 5.965}, "sites": [["K", "1a", 0, 0, 0], ["Cu", "1b", "1/3", "2/3", 0.4239], ["I", "1c", "2/3", "1/3", 0.5476], ["F", "1b", "1/3", "2/3", 0.0875]], "relaxed_in": "r²SCAN+rVV10", "starting_structure": "a calculated one from the Alexandria database"}, "values": {"r²SCAN_gap_without_the_coupling_eV": 2.06, "r²SCAN_gap_with_the_coupling_eV": 1.97, "valence_top_at": "Γ", "conduction_bottom_at": "Γ", "valence_spin_splitting_meV": 0, "valence_spin_splitting_coefficient_α_eV_Å": "under 0.05", "conduction_spin_splitting_meV": 0, "conduction_spin_splitting_coefficient_α_eV_Å": 0.18}, "ground_state": {"method": "r²SCAN+rVV10", "program": "dft", "energy_above_hull_meV_per_atom": 73, "magnetic_order": "none"}, "notes_on_the_results": {"notes": ["Without the coupling, the valence edge at Γ has three levels within 250 meV. With it, the second pair of levels there lies 132 meV lower than the first, and the third 350 meV lower. The closest fit to one threefold level has a split-off energy of 171 meV, with the reverse of the coupling's sign in p orbitals. That doesn't count as a value, since unrelated levels can fit an energy so far under their spread by chance.", "Without the coupling, the conduction edge isn't a threefold level that lies clear of the other bands, so it gets no split-off energy.", "Spins at the valence edge: the band's two branches lie within 1 meV of each other. Near Γ they have no splitting that is linear in k, or one with a coefficient under 0.05 eV Å. The fit gives about 0.012, which is too small to be resolved here.", "Spins at the conduction edge: the band's two branches lie within 1 meV of each other. Near Γ they part by 2αk, with a linear coefficient α of 0.18 eV Å across [0 0 1] and next to nothing along it. The spins circle round the point at right angles to k, in Rashba's pattern. Their component along any one axis makes up at most 50% of their squared length, with each direction of k weighted by its splitting squared. Rashba's pattern makes up 100% of the spins' squared length, with the same weights."]}, "run_times": {"this_property": ["r²SCAN single point, 2 runs (4 atoms): 6 s (108 k-points) and 8 s (525 k-points) on 4 vCPUs (Intel Xeon).", "r²SCAN single point with band energies, 2 runs (4 atoms, 108 k-points): 7 s (bands at 4 k-points) and 10 s (bands at 103 k-points) on 4 vCPUs (Intel Xeon).", "r²SCAN+SOC single point with band energies (4 atoms, 108 k-points, with a search for the band edges over many further k-points): 13 s on 16 vCPUs (Intel Xeon).", "Together these used 5.5 vCPU-minutes."]}}